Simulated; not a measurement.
{"formula": "YbRu2Ge2", "space_group": "I4/mmm", "property": "core-level shift in X-ray photoemission", "of": {"line": "Yb 4d", "reference": "fcc ytterbium, in space group 225"}, "method": {"name": "r²SCAN without spin–orbit coupling, with a core electron lifted to the Fermi level on one atom in a supercell of 30 atoms, and the valence electrons relaxed (ΔSCF). Our own script subtracts the reference crystal's result", "program": "VASP 6.6.1", "known_error": "We have set no line of Yb against a measurement, and it may miss by more than other elements' did. Our only tests on magnets were ten lines of Fe, Co, Ni, NiO, Co₃Sn₂S₂, CuBi₂O₄ and VN (to which r²SCAN gives moments), of which divalent Cu's lay 1.5 eV below the measured one, and the others from 0.7 below to 0.4 above, while in ionic oxides without moments most lines were about 1 eV too high."}, "notes": ["A real line of Yb is often split, since a hole can change the filling of the f shell or couple to it, and this gives only one energy for it.", "A positive shift is a higher binding energy than the reference's. The initial-state part is from the level's depth in the ground state, and the screening part is positive where the hole is screened less well than in the reference. Satellites, vibrations and surfaces are left out.", "The level's depth is from the crystal's own cell, and the screening part from two runs of the supercell with the same settings, with the hole and without. There the hole's atom is a species of its own, and the others may have softer PAW files.", "The reference was calculated at its structure as relaxed in r²SCAN.", "The remaining notes are on the crystal's structure and ground state.", "r²SCAN binds trivalent Yb too weakly, by about 0.6 eV for each Yb atom beyond its usual error, and divalent YbCl₂ by 0.4, in our tests against measurement. It also puts Yb's filled 4f levels too high, which narrows the gap of a compound of divalent Yb or closes it."], "caution": "The crystal's structure or ground state is in some doubt; see the notes after the results.", "structure": {"cell": {"a": 4.237, "c": 9.861}, "sites": [["Yb", "2a", 0, 0, 0], ["Ru", "4d", 0, 0.5, 0.25], ["Ge", "4e", 0, 0, 0.3685]], "relaxed_in": "r²SCAN", "starting_structure": "a calculated one from the Materials Project"}, "values": {"binding_energy_shift_eV": 0.82, "initial_state_part_eV": 0.27, "screening_part_eV": 0.55, "counted_from": "the Fermi level", "reference_counted_from": "the Fermi level"}, "ground_state": {"method": "r²SCAN", "program": "our DFT code", "energy_above_hull_meV_per_atom": 0, "magnetic_order": "antiferromagnetic"}, "notes_on_the_results": {"notes": ["Only the shift is given, since we have no measured line of the reference to set a scale.", "The spins were started in the crystal's antiferromagnetic order. The reference, fcc ytterbium, is calculated with no moments allowed, so any shift includes what the moments themselves do. The calculated moment on Yb, if it is real, would split the line into a multiplet. That is left out, since the level is averaged over both spins, so a spectrum's tallest peak may lie elsewhere.", "The f states of Yb are treated as ordinary bands, without spin–orbit coupling or a correction for their correlation. If they lie at the Fermi level, both the hole's screening and the energy, which is counted from there, are less sure than usual. This treatment puts Yb's 4f level so high that some semiconductors with Yb come out as metals. For the hole's screening alone, Yb is taken as divalent, with its 4f electrons held in the core.", "The remaining notes are on the crystal's structure and ground state.", "DFT often gives a metal weak moments that the real one lacks, so this one's may not be real.", "Spin–orbit coupling takes the ground state's density of states at the Fermi level from 1.13 to 1.65 per eV per atom. So large a change may come from a sharp peak, and is then unreliable.", "Spin–orbit coupling takes the ground state's largest spin moment from 0.30 to 0.20 μB."]}, "run_times": {"this_property": ["VASP, r²SCAN ground state with its core levels, 2 runs: 32 s (1 atom, 18×18×18 k-mesh) and 3.3 h (10 atoms, 540 k-points, spin-polarised) on 16 vCPUs (AMD EPYC).", "VASP, r²SCAN ΔSCF core-level binding energy from a ground state and a core-hole run, 2 runs: 4.0 min (27 atoms, 3×3×3 k-mesh) and 10 min (30 atoms, 45 k-points, spin-polarised) on 16 vCPUs (AMD EPYC).", "Together these used 57 vCPU-hours.", "Its runs, timed or not, include those on its reference."]}}